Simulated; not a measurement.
{"formula": "Pb2(CN2)Cl2", "space_group": "C2/m", "property": "effective masses", "method": {"name": "r²SCAN without spin–orbit coupling or phonons, as the bare bands' conductivity masses, averaged over each edge's carriers at 300 K", "program": "The DFT code and BoltzTraP2 26.3.1", "known_error": "Without spin–orbit coupling, masses in compounds of Tl, Pb, Bi, Po or At can be far off, and in our tests on two lead chalcogenides were about four times the measured ones or more."}, "notes": ["A carrier's mass is the harmonic mean over directions.", "The distance to the next band is the least at one k-point, among the states within 0.1 eV of the edge.", "Spin–orbit coupling on its heavy atoms can change the masses markedly.", "Coordinates of k are in the reciprocal axes of the conventional cell.", "The remaining notes are on the crystal's structure and ground state.", "Without spin–orbit coupling, the gap in r²SCAN of a halide of Tl or Pb is typically about 10% too narrow.", "With spin–orbit coupling a gap in r²SCAN is usually too narrow, so it needn't be nearer the real one than the gap without."], "structure": {"cell": {"a": 9.708, "b": 4.154, "c": 7.544, "beta": 97.94}, "sites": [["Pb", "4i", 0.3116, 0, 0.2236], ["C", "2a", 0, 0, 0], ["N", "4i", 0.119, 0, 0.9615], ["Cl", "4i", 0.3721, 0, 0.6614]], "relaxed_in": "r²SCAN", "starting_structure": "a calculated one, made by putting other elements into a structure from the Materials Project or the Crystallography Open Database and relaxing it with the learned potential PET-OMat"}, "values": {"electron_mass_mₑ": 0.68, "electron_masses_by_direction_mₑ": {"along b": 0.48, "at 5° from [101]": 0.53, "at 9° from [10−1]": 2.1}, "electron_density_of_states_mass_mₑ": 0.86, "effective_density_of_conduction_states_at_300_K_per_cm3": 2e+19, "conduction_bottom_at": "zone-boundary point k = (1, 0, −0.5)", "distance_to_the_next_conduction_band_eV": 0.84, "hole_mass_mₑ": 0.7, "hole_masses_by_direction_mₑ": {"at 2° from a": 0.32, "along b": 1.3, "at 2° from the normal to the ab plane": 2.2}, "hole_density_of_states_mass_mₑ": 0.94, "effective_density_of_valence_states_at_300_K_per_cm3": 2.3e+19, "valence_top_at": "zone-boundary point k = (1, 0, −0.5)", "distance_to_the_next_valence_band_eV": 0.77}, "ground_state": {"method": "r²SCAN", "program": "dft", "energy_above_hull_meV_per_atom": 0, "magnetic_order": "none"}, "run_times": {"this_property": ["r²SCAN single point with band energies (7 atoms, 72 k-points, bands at 105 k-points): 12 s on 4 vCPUs (Intel Xeon).", "r²SCAN single point with band energies, 4 runs (7 atoms, 72 k-points): from 6 s to 13 s (both of those: bands at 320 k-points) on 16 vCPUs (Intel Xeon), summing to 35 s.", "BoltzTraP2, band interpolation and Boltzmann transport (7 atoms, 2 bands, 613 irreducible k-points): 9 s on 4 vCPUs (AMD EPYC).", "Together these used 11 vCPU-minutes."]}}